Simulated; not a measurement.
{"formula": "RhPd2PtGe2", "space_group": "Pmc2_1", "property": "orbital make-up of the electronic states", "method": {"name": "r²SCAN, with Löwdin's projections of the states", "program": "our DFT code", "known_error": "In our tests on 61 crystals, our DFT code and VASP agreed within 0.05 eV on a centre and 1 point on a share nine times in ten, but another choice of orbitals often changes a share by 10 to 60% of itself, and typically moves a centre by 0.1 eV, or by 0.3 for an early metal's d and 0.7 for a metal's p."}, "notes": ["Our DFT code projects the states on free atoms' orbitals, made orthogonal by Löwdin's method, and our own script averages over energy, so counts and shares are approximate.", "A shell's centre is the mean energy of the middle 80% of its filled states, over all its element's atoms, and its marks are the means around their 10% and 90% points. Its count includes its share of the bonds, so a formally empty shell has one too.", "Energies are from the Fermi level, and states are counted down to −12 eV, or −17 for Ge 4s and Ge 4p. A shell may have gaps between its marks, so its centre is a mean and needn't be a level. Weight in a distant band can pull a mark far out, and the centre too.", "Densities of states are of both spins, and are converged to about 5%, except beside narrow peaks and in dips. Those at the Fermi level are averaged over about 0.1 eV, so beside a steep edge they take in its tail.", "The rest of the states lies in shells that aren't named, such as most elements' outer s, or in no orbital, as between the atoms. Most metals' empty p shells aren't projected on, so their neighbours' counts and shares take in part of that weight.", "These states are calculated without spin–orbit coupling, which would split Pt 5d."], "structure": {"cell": {"a": 3.937, "b": 7.654, "c": 5.925}, "sites": [["Rh", "2a", 0, 0.0723, 0], ["Pd", "2a", 0, 0.3228, 0.3819], ["Pd", "2b", 0.5, 0.427, 0.0695], ["Pt", "2b", 0.5, 0.1834, 0.6759], ["Ge", "2a", 0, 0.36, 0.8029], ["Ge", "2b", 0.5, 0.1284, 0.2622]], "relaxed_in": "r²SCAN", "starting_structure": "a calculated one from the Alexandria database"}, "values": {"filled_shells": {"Rh 4d": {"electrons_per_atom": 8.4, "centre_eV": -2.33, "lower_mark_eV": -5.0, "upper_mark_eV": -0.8}, "Pd 4d": {"electrons_per_atom": 9.3, "centre_eV": -3.36, "lower_mark_eV": -5.5, "upper_mark_eV": -1.5}, "Pt 5d": {"electrons_per_atom": 9.0, "centre_eV": -3.98, "lower_mark_eV": -6.2, "upper_mark_eV": -1.6}, "Ge 4s": {"electrons_per_atom": 1.4, "centre_eV": -9.81, "lower_mark_eV": -11.2, "upper_mark_eV": -3.5}, "Ge 4p": {"electrons_per_atom": 2.7, "centre_eV": -4.62, "lower_mark_eV": -6.7, "upper_mark_eV": -1.2}}, "states_at_the_fermi_level_per_eV_per_atom": 0.24, "mean_states_per_eV_per_atom_in_ranges_from_the_fermi_level": {"−1.5 to 0 eV": 0.7, "−0.3 to 0 eV": 0.31, "0 to 0.3 eV": 0.23, "0 to 1.5 eV": 0.32}, "shares_at_the_fermi_level_percent": {"Rh 4d": 33, "Ge 4p": 24, "Pd 4d": 20, "Pt 5d": 12, "Ge 4s": 4, "the rest": 7}, "states_at_the_fermi_level_per_eV_per_atom_of_its_element": {"Rh 4d": 0.48, "Pd 4d": 0.14, "Pt 5d": 0.17, "Ge 4s": 0.032, "Ge 4p": 0.17}}, "ground_state": {"method": "r²SCAN", "program": "our DFT code", "energy_above_hull_meV_per_atom": 20, "magnetic_order": "none"}, "notes_on_the_results": {"notes": ["Within 1.5 eV of the Fermi level the density of states, per eV and atom and averaged over about 0.1 eV, is highest (1.26) at −1.45 eV. Within 1.5 eV of the Fermi level it is lowest (0.20) at +0.45 eV."]}, "run_times": {"this_property": ["Our DFT code, r²SCAN single point with density of states (12 atoms, 270 k-points, 1,683-point k-mesh for the density of states): 67 s on 16 vCPUs (AMD EPYC)."]}}